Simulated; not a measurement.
{"formula": "MnSc3O7", "space_group": "P2_1", "property": "Bader charges", "method": {"name": "r²SCAN+U (U = 1.7 eV on Mn), with Bader's analysis of the density", "program": "our DFT code", "known_error": "In our tests on over 100 crystals, our DFT code's and VASP's mean charges of an element differed by 0.01 e in the median, and by about 0.3 e at most, in perchlorates, where our DFT code's match a calculation with all the electrons."}, "notes": ["Sites are numbered by element in the order of the structure's list, and are given only where an element's atoms differ by 0.05 e or more.", "A Bader charge is not an oxidation state: in a salt it's usually smaller, and in an alloy it also counts how the atoms share the space.", "Our own script averages the atoms' charges, and gives any maximum of the density on a bond between two like atoms of a non-metal or metalloid to those atoms.", "The remaining notes are on the crystal's structure and ground state.", "In our tests on oxides, the gap in r²SCAN with a U missed measured ones by 0.5 eV on average, and was about as often too wide as too narrow.", "r²SCAN+U can choose the wrong magnetic order, or give one to a crystal that really has none."], "caution": "The crystal's structure or ground state is in some doubt; see the notes after the results.", "structure": {"cell": {"a": 5.952, "b": 6.881, "c": 6.101, "beta": 110.21}, "sites": [["Mn", "2a", 0.0017, 0, 0.4949], ["Sc", "2a", 0.0029, 0.2623, 0.9621], ["Sc", "2a", 0.4576, 0.7422, 0.5143], ["Sc", "2a", 0.4694, 0.0131, 0.9521], ["O", "2a", 0.0751, 0.7507, 0.4231], ["O", "2a", 0.0813, 0.9719, 0.8251], ["O", "2a", 0.0973, 0.542, 0.8365], ["O", "2a", 0.3127, 0.4504, 0.5408], ["O", "2a", 0.3323, 0.0326, 0.5782], ["O", "2a", 0.3745, 0.2487, 0.1307], ["O", "2a", 0.3832, 0.7866, 0.1568]], "relaxed_in": "r²SCAN+U (U = 1.7 eV on Mn)", "starting_structure": "a calculated one from the Alexandria database"}, "values": {"mean_charges_e": {"Mn": 2.04, "Sc": 2.12, "O": -1.2}, "charges_of_unlike_sites_e": {"O1": -1.18, "O2": -1.22, "O3": -1.26, "O4": -0.95, "O5": -1.24, "O6": -1.38, "O7": -1.17}, "mean_basin_volumes_Å3": {"Mn": 6.6, "Sc": 8.4, "O": 12.2}}, "ground_state": {"method": "r²SCAN+U", "program": "our DFT code", "energy_above_hull_meV_per_atom": 97, "magnetic_order": "antiferromagnetic"}, "notes_on_the_results": {"notes": ["The remaining notes are on the crystal's structure and ground state.", "The crystal's relaxation began in space group C222_1 with 22 atoms in the primitive cell, and didn't keep that symmetry.", "Against the structure on which the magnetic orders were first compared, the lowest one's relaxation strains the crystal by up to 1.8% and shifts atoms by up to 0.26 Å."]}, "run_times": {"this_property": ["Our DFT code, r²SCAN+U single point with Bader charges (44 atoms, 90 k-points, spin-polarised): 2.4 min on 16 vCPUs (AMD EPYC)."]}}